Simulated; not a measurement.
{"title": "Selective deposition: a molecule's loss from a full layer of SiMe₃(OMe) [methoxytrimethylsilane] on bare Ru(0001), by H₂O [water]", "notation": "A star marks what is bound to the surface. Where an atom or a bond is called the face's, it may be the layer's.", "scope": "Only a few sorts of loss were searched, and “the by-product” is whatever leaves the layer. The co-reactant has to react within the layer. Any that splits elsewhere on the metal and diffuses in is left out. No other isomer of what leaves was searched.", "series": [{"series": "Selective deposition: a molecule's loss from a layer of SiMe₃(OMe) [methoxytrimethylsilane] on each surface, by H₂O [water]", "what_changes": "the surface"}, {"series": "Selective deposition: a molecule's loss from a layer of each inhibitor on bare Ru(0001), by H₂O [water]", "what_changes": "the inhibitor"}, {"series": "Selective deposition: a molecule's loss from a layer of SiMe₃(OMe) [methoxytrimethylsilane] on bare Ru(0001), by each co-reactant", "what_changes": "the co-reactant"}], "method": {"slab": "The slab was cut from the bulk crystal, with 4 atomic layers. The lowest 2 are held at the bulk's places. Its pattern was then repeated in a wider cell. It carries a layer of SiC₄H₁₁O from SiMe₃(OMe), held by C–Ru and O–Ru bonds (SiMe₃(OMe) → SiC₄H₁₁O* + ½ H₂), with 4 in the cell, or 2.5 per nm². Learned potentials proposed that packing, and it's full by our own criterion. For each sort of loss up to three molecules were tried, from the half that the potential finds better held (or the nearest pairs, for a disulfide), and the easiest is given. A weaker one may go sooner, and the last ones later. For this record DFT relaxed all but the 50 held atoms of the slab's 168 (Ru₁₀₀Si₄C₁₆H₄₄O₄), in a periodic cell of 13.49 by 13.49 Å at 120° (1.57 nm²) that is 27.5 Å high.", "dft": "Plane-wave PAW DFT, with a cutoff of 540 eV (around which the plane waves fade out), a 2×2 mesh of k-points shifted from Γ by 0.5 and 0.5 of a step, Gaussian smearing of 0.2 eV and a dipole correction. Each gas is one molecule in a box, at the same cutoff. Structures were converged on r²SCAN+rVV10's own forces, to 0.03 eV/Å unless a doubt says otherwise, by our optimiser, in which a learned potential only chooses the next point. Each energy is then a single point with a search for lower electronic states, magnetic ones included. The values in optB88-vdW, rev-vdW-DF2 and RPBE are such single points on r²SCAN+rVV10's structures, and not those methods' own minima or saddles. RPBE has no dispersion term, so can put a state that dispersion binds, as it does a large adsorbed molecule, far too high.", "search_for_poses": "The bound state is the lowest unreacted one that the searches for reactions met, so only places near the reacting sites were tried.", "search_for_reactions": "The sorts of reaction were chosen by rule, from the molecule's groups and the face's sites. Each was searched with the potential PET-MAD (PET-MAD-S 1.6, learned from r²SCAN without spin), with D3(BJ) added, from many docked starts at a few sites of each kind, by climbing from half-made bonds and by driving them. DFT followed the likeliest paths of the likeliest sorts, going by their tops and by how firmly their products are held. A product is its own path's, and a lower one may lie at another site. A saddle has a negative curvature in DFT, and was followed down on both sides. No barrier was searched for between the gas, the bound state and a path's own start. A lower path, or another reaction altogether, may exist.", "warnings": "The optimiser's points go through the program's interface for dynamics, which can warn of a trajectory's energy whenever the search jumps to an unrelated structure. A real change of electronic state at a given structure shows against its single point, and is then listed as a doubt.", "states": "All of these are r²SCAN+rVV10's, unless a key names another method. An atom's number is its place in the cell, and a bonded neighbour is any atom within about 1.3 times the sum of the covalent radii, which at a saddle can be a mere contact. Energies count from the surface before the step, with any arriving gas far away. An imaginary wavenumber is from DFT's curvature along a direction that the optimiser's model gave, so its size is a lower limit. Where a molecule has no bound empty level, its LUMO is a state of its box. A d band's centre is taken from 10 eV below the Fermi level to 5 eV above. The dipole is the whole cell's, and is positive where its positive end is on top. Lists of vibrations hold the other atoms still, and so can give a smaller imaginary one. Positions are those of the molecule and the atoms that hold it, with the vacuum along +z."}, "known_errors": ["This method's transition states missed our check against measurements: r²SCAN+rVV10 put 18 of 19, mostly of small molecules on silicon and metals, lower against the gas than experiments do, and was off by 0.38 eV on average (76% of their mean size, or 3.7 decades in a rate at 250 °C), and rev-vdW-DF2 by 0.30 eV (59%). A second check judged r²SCAN+rVV10's mean errors by pass marks that we fixed beforehand. Its measurements are mostly of small molecules, and its desorptions mostly of weakly bound ones, near 200 K. The 55 free-energy barriers to desorption from metals were 22% off, mostly too high, which passes, but is no better than guessing one value for all (rev-vdW-DF2 was 30% off, mostly too low, and misses). Without Au and Ag r²SCAN+rVV10's error is 32%, which would miss. The 31 on bare oxides and graphite were 18% off, which passes (rev-vdW-DF2 was 29% off, and misses). The 20 prefactors of desorption were 1.5 decades off, mostly too high, which only just passes, but is no better than guessing one value for all. The 16 free-energy barriers to a first reaction on metals were 26% off, mostly too low, which misses (rev-vdW-DF2 was 26% off, mostly too low, and misses). The 14 free-energy barriers to a layer's decomposition on metals were 51% off, mostly too high, which misses, and is no better than guessing one value for all (rev-vdW-DF2 was 50% off, and misses). The worst was four times too high, in a perfect layer that left its fragments no free site, and 3 more layers gave no value. The 10 chances that a precursor reacts at a collision were 4.2 decades off, too high in 8, which misses, and is no better than guessing one value for all (rev-vdW-DF2 was 4.0 decades off, too high in 8, and misses). About half of those references are our estimates from the dose that saturates a face, whereas the calculation is for its best site. The 12 chances that H₂ or CH₄ reacts at a collision with a metal were 1.6 decades off, too high in 12, which passes (rev-vdW-DF2 was 1.0 decades off, too high in 10, and passes). The 43 full layers' densities were 27% off, which misses. On metals the outcome was right for 42 of 43 molecules that react on heating, and 18 of 27 that leave whole, which misses. Another 5 of its slowest cases hadn't ended. No rate was checked for a precursor of Mo, Ru or Hf, on a native oxide, or for any precursor on a layer.", "Outside the rates, energies are electronic ones, extrapolated to no smearing, with no zero-point, thermal or entropy terms and no spin–orbit coupling. They hold for this slab and coverage, and the slab's size wasn't varied for this case.", "The layer is one small, perfect patch, and its neighbours' rearranging adds noise to every energy. A molecule beside a gap, a step or an earlier loss may go much sooner. One that has made further bonds to the face or to its neighbours, which this layer leaves out, may go much later.", "These are calculated steps on ideal slabs, and no forecast of whether or where a film grows, even where the methods agree. A rule that we built on such steps called 22 of 50 published cases of selective deposition rightly (44%), where always saying “no selectivity” gets 25."], "doubts": ["Some of these results are doubtful; see the notes after them."], "binding": {"value": {"quantity": "adsorption energy, which is negative where it binds. With its sign turned it's the barrier to desorption, if none lies in the way of adsorption", "eV": {"r²SCAN+rVV10": -0.51, "optB88-vdW": -0.43, "rev-vdW-DF2": -0.38, "RPBE": 0.2}, "agreement": "The slab's 3 methods with dispersion agree on the sign, and span 0.13 eV, or 25% of r²SCAN+rVV10's value. RPBE, without dispersion, has the opposite sign to r²SCAN+rVV10."}, "held_by": "1 bond between its O and the face's Ru and 2 hydrogen bonds between its H and the face's O", "shortest_distances_Å": {"its O to the face's Ru": 2.19, "its H to the face's O": 1.62}, "states": {"the surface alone": {"bonded_neighbours_Å": {"Ru96": "H137 1.93, C136 2.35, 9 Ru at 2.56 to 2.75", "O114": "C113 1.42, Si101 1.73, Ru76 2.21"}, "bader_charges_e": {"Ru96": 0.07, "O114": -1.37}, "work_function_eV": 3.16, "d_band_centres_from_the_fermi_level_eV": {"Ru96": -1.84}, "dipole_e_Å": 1.74}, "the free molecule": {"bonded_neighbours_Å": {"O169": "H170 0.96, H171 0.96", "H171": "O169 0.96"}, "bader_charges_e": {"O169": -1.13, "H171": 0.57}, "homo_lumo_gap_eV": {"r²SCAN+rVV10": 7.22}}, "the bound molecule": {"bonded_neighbours_Å": {"Ru96": "O169 2.19, 9 Ru at 2.57 to 2.74", "O114": "C113 1.43, Si101 1.76, Ru76 2.28", "O169": "H171 0.99, H170 0.99, Ru96 2.19", "H171": "O169 0.99"}, "bader_charges_e": {"Ru96": 0.15, "O114": -1.37, "O169": -1.24, "H171": 0.64, "sum over the atoms from the gas": 0.03}, "work_function_eV": 3.11, "dipole_e_Å": 1.77}}, "vibrations": {"method": "r²SCAN+rVV10, harmonic, with imaginary wavenumbers written as negative", "moving_atoms": "H3O3", "zero_point_energy_less_the_reactants_eV": 0.14, "wavenumbers_per_cm": [3257, 3227, 2708, 1591, 973, 946, 940, 877, 844, 805, 694, 564, 545, 406, 401, 316, 282, 192]}, "positions_Å": "Ru76 5.42 12.47 12.34; Ru96 6.74 10.13 12.30; Si101 3.63 12.56 14.69; C113 6.30 13.04 15.50; O114 5.38 12.39 14.62; O169 6.74 10.22 14.48; H170 6.36 9.34 14.73; H171 6.05 10.92 14.63"}, "reactions": [{"sort": "the group's replacement by the co-reactant", "equation": "C₄H₁₁OSi* + H₂O → SiMe₃(OMe) + OH*", "reacting_bonds": {"where_the_path's_search_began": "at a Ru atom bonded to one C and nine Ru, for the first molecule that was tried", "bonds_to_form": ["H170–C136"], "bonds_to_break": ["O169–H170"], "pairs_that_the_search_drew_together": ["O169–Ru96"], "bonds_free_to_break_or_stay": ["C136–Ru91", "C136–Ru96", "C136–Ru100", "O148–Ru92"]}, "outcome": "One saddle was found on the path. The product has a lower form, which a learned potential found and DFT relaxed, and the way to it wasn't calculated.", "values": [{"quantity": "barrier, from the bound molecule to the highest saddle", "eV": {"r²SCAN+rVV10": 0.93, "optB88-vdW": 0.83, "rev-vdW-DF2": 0.87, "RPBE": 0.64}, "agreement": "The slab's 3 methods with dispersion span 0.10 eV, or 11% of r²SCAN+rVV10's value."}, {"quantity": "energy of the highest saddle, from the reactants apart", "eV": {"r²SCAN+rVV10": 0.42, "optB88-vdW": 0.39, "rev-vdW-DF2": 0.48, "RPBE": 0.84}, "agreement": "The slab's 3 methods with dispersion agree on the sign, and span 0.09 eV, or 21% of r²SCAN+rVV10's value. RPBE, without dispersion, has the same sign as r²SCAN+rVV10."}, {"quantity": "reaction energy with all the products on the surface, from the reactants apart", "eV": {"r²SCAN+rVV10": -0.38, "optB88-vdW": -0.41, "rev-vdW-DF2": -0.25, "RPBE": 0.15}, "agreement": "The slab's 3 methods with dispersion agree on the sign, and span 0.16 eV, or 42% of r²SCAN+rVV10's value. RPBE, without dispersion, has the opposite sign to r²SCAN+rVV10."}, {"quantity": "reaction energy with the by-product in the gas, from the reactants apart", "eV": {"r²SCAN+rVV10": 0.53, "optB88-vdW": 0.46, "rev-vdW-DF2": 0.41, "RPBE": -1.0}, "agreement": "The slab's 3 methods with dispersion agree on the sign, and span 0.12 eV, or 23% of r²SCAN+rVV10's value. RPBE, without dispersion, has the opposite sign to r²SCAN+rVV10."}, {"quantity": "the same, with the product in its settled form", "eV": {"r²SCAN+rVV10": 0.39, "optB88-vdW": 0.29, "rev-vdW-DF2": 0.25, "RPBE": -1.23}, "agreement": "The slab's 3 methods with dispersion agree on the sign, and span 0.14 eV, or 36% of r²SCAN+rVV10's value. RPBE, without dispersion, has the opposite sign to r²SCAN+rVV10."}, {"quantity": "desorption energy of the by-product, which includes the surface's relaxation afterwards, with no barrier searched for", "eV": {"r²SCAN+rVV10": 0.91, "optB88-vdW": 0.86, "rev-vdW-DF2": 0.66, "RPBE": -1.15}, "agreement": "The slab's 3 methods with dispersion agree on the sign, and span 0.25 eV, or 27% of r²SCAN+rVV10's value. RPBE, without dispersion, has the opposite sign to r²SCAN+rVV10."}], "states": [{"state": "the path's start", "is": "a minimum", "energy_eV": -0.17, "lengths_Å": {"H170–C136": 2.82, "O169–H170": 0.97, "O169–Ru96": 2.21, "C136–Ru91": 2.16, "C136–Ru96": 3.65, "C136–Ru100": 2.74, "O148–Ru92": 3.1}, "other_bonds_since_the_reactants": "Ru95–C136 formed, and Ru96–H137 parted"}, {"state": "the saddle", "is": "a saddle", "energy_eV": 0.42, "lengths_Å": {"H170–C136": 1.37, "O169–H170": 1.24, "O169–Ru96": 2.09, "C136–Ru91": 2.35, "C136–Ru96": 3.62, "C136–Ru100": 3.56, "O148–Ru92": 2.83}, "angles_deg": {"O169–H170–C136": 167, "Ru91–C136–H170": 77, "Ru96–C136–H170": 29, "Ru100–C136–H170": 59}, "imaginary_wavenumber_per_cm": 1214, "bonded_neighbours_Å": {"Ru91": "C136 2.35, 9 Ru at 2.61 to 2.75", "Ru92": "9 Ru at 2.56 to 2.75", "Ru96": "O169 2.09, 9 Ru at 2.56 to 2.75", "Ru100": "9 Ru at 2.54 to 2.72", "C136": "H137 1.09, H138 1.11, H170 1.37, Si135 1.84, Ru91 2.35", "O148": "C147 1.42, Si135 1.68", "O169": "H171 0.97, H170 1.24, Ru96 2.09", "H170": "O169 1.24, C136 1.37"}, "bader_charges_e": {"Ru91": 0.08, "Ru92": 0.06, "Ru96": 0.21, "Ru100": -0.02, "C136": -1.16, "O148": -1.4, "O169": -1.13, "H170": 0.47}, "work_function_eV": 3.25, "dipole_e_Å": 1.66, "other_bonds_since_the_reactants": "Ru96–H137 parted"}, {"state": "the path's end", "is": "a minimum", "energy_eV": -0.38, "lengths_Å": {"H170–C136": 1.1, "O169–H170": 2.31, "O169–Ru96": 2.1, "C136–Ru91": 2.77, "C136–Ru96": 3.77, "C136–Ru100": 3.86, "O148–Ru92": 2.54}, "bonded_neighbours_Å": {"Ru91": "9 Ru at 2.59 to 2.75", "Ru92": "9 Ru at 2.58 to 2.76", "Ru96": "O169 2.10, 9 Ru at 2.56 to 2.75", "Ru100": "9 Ru at 2.52 to 2.72", "C136": "H137 1.09, H170 1.10, H138 1.11, Si135 1.85", "O148": "C147 1.43, Si135 1.68", "O169": "H171 0.97, Ru96 2.10, Ru80 2.18", "H170": "C136 1.10"}, "bader_charges_e": {"Ru91": -0.01, "Ru92": 0.09, "Ru96": 0.17, "Ru100": 0.01, "C136": -0.84, "O148": -1.39, "O169": -1.14, "H170": 0.06}, "work_function_eV": 3.13, "dipole_e_Å": 1.76, "other_bonds_since_the_reactants": "Ru80–O169 formed, and Ru96–H137 parted"}, {"state": "the surface after the step", "is": "a minimum", "lengths_Å": {"O169–Ru96": 2.1}, "bonded_neighbours_Å": {"Ru91": "9 Ru at 2.57 to 2.72", "Ru92": "9 Ru at 2.55 to 2.72", "Ru96": "O169 2.10, 9 Ru at 2.58 to 2.74", "Ru100": "9 Ru at 2.53 to 2.71", "O169": "H171 0.97, Ru96 2.10, Ru80 2.15"}, "bader_charges_e": {"Ru91": -0.08, "Ru92": -0.05, "Ru96": 0.16, "Ru100": 0.03, "O169": -1.13}, "work_function_eV": 3.45, "dipole_e_Å": 1.49, "other_bonds_since_the_reactants": "Ru80–O169 formed"}, {"state": "the leaving gas", "is": "a molecule of SiC₄H₁₂O", "lengths_Å": {"H170–C136": 1.09}, "bonded_neighbours_Å": {"C136": "H170 1.09, H138 1.09, H137 1.09, Si135 1.87", "O148": "C147 1.41, Si135 1.65", "H170": "C136 1.09"}, "bader_charges_e": {"C136": -0.73, "O148": -1.42, "H170": 0.0}, "homo_lumo_gap_eV": {"r²SCAN+rVV10": 6.26}}, {"state": "the settled product", "bonded_neighbours_Å": {"Ru91": "9 Ru at 2.53 to 2.71", "Ru92": "9 Ru at 2.55 to 2.72", "Ru96": "O169 2.14, 9 Ru at 2.57 to 2.74", "Ru100": "O169 2.15, 9 Ru at 2.57 to 2.74", "O169": "H171 0.97, Ru96 2.14, Ru100 2.15"}, "bader_charges_e": {"Ru91": -0.07, "Ru92": -0.05, "Ru96": 0.18, "Ru100": 0.15, "O169": -1.11}, "work_function_eV": 3.43, "dipole_e_Å": 1.5}], "vibrations_at_its_top": {"method": "r²SCAN+rVV10, harmonic, with imaginary wavenumbers written as negative", "moving_atoms": "C4H13O2Si", "zero_point_energy_less_the_reactants_eV": -0.04, "wavenumbers_per_cm": [3722, 3105, 3098, 3084, 3082, 3067, 3032, 3021, 3010, 3008, 2950, 2762, 1481, 1479, 1474, 1459, 1454, 1445, 1443, 1436, 1317, 1267, 1266, 1261, 1191, 1172, 1072, 918, 904, 846, 811, 800, 748, 732, 706, 704, 676, 614, 609, 541, 469, 411, 344, 302, 289, 255, 226, 216, 185, 172, 153, 144, 139, 129, 116, 88, 79, 59, 31, -1216]}, "positions_Å": {"the saddle": "Ru91 8.10 7.76 12.36; Ru92 5.37 7.80 12.33; Ru96 6.76 10.13 12.29; Ru100 9.48 10.10 12.28; Si135 6.91 7.53 16.01; C136 8.18 7.85 14.71; H137 9.13 8.21 15.10; H138 8.36 6.84 14.28; C139 6.91 8.83 17.35; H140 6.73 9.83 16.95; H141 6.16 8.62 18.12; H142 7.88 8.85 17.85; C143 7.11 5.86 16.84; H144 6.19 5.49 17.30; H145 7.85 5.96 17.63; H146 7.48 5.11 16.14; C147 4.22 7.41 15.81; O148 5.46 7.64 15.16; H149 4.08 8.11 16.64; H150 4.15 6.39 16.18; H151 3.42 7.57 15.07; O169 6.98 10.12 14.36; H170 7.51 9.00 14.39; H171 6.07 10.02 14.69", "the surface after the step": "Ru80 8.08 12.41 12.32; Ru91 8.09 7.74 12.29; Ru92 5.40 7.84 12.29; Ru96 6.76 10.11 12.31; Ru100 9.45 10.07 12.28; O169 7.68 11.05 13.94; H171 6.90 11.30 14.48"}}], "rates": {"about": "Rates are by transition-state theory, from each named method's energies on r²SCAN+rVV10's structures, with a value for each temperature. The spread is the range of the methods' logarithms. rev-vdW-DF2 and optB88-vdW are close kin, so their agreement shows little. Gases are ideal, with their translation, rigid rotation, symmetry number and spin. Calculated vibrations are r²SCAN+rVV10's harmonic ones, of the whole molecule and of the surface's light atoms that it engages. A small imaginary one counts as real, and any under 50 cm⁻¹ is raised to that. Every site is taken to cover 0.2 nm², to match the calculated one, to ignore its neighbours and to trap each molecule that strikes it while it's empty. Desorption follows from that by detailed balance. “At once” marks a constant over kT/h, about 10¹³ s⁻¹, where this theory fails and no spread is given. A reaction's rate is how fast an unreacted site is converted for good, if that were its only reaction. A layer's group that leaves as a molecule counts as lost only once it's in the gas. The rate includes the wait for a molecule, so it can't exceed the collisions, and methods that all reach that limit may still differ on the barrier. Tunnelling, other conformers and a weakly bound molecule's free gliding are left out, so the spread isn't the whole error. These are single steps on an ideal face, and not rates of growth.", "celsius": [150, 250, 350, 450], "gas_pressure_Pa": 10, "log10_collisions_with_a_site_per_second": [4.8, 4.7, 4.7, 4.7], "the_whole_molecule": {"vibrations": "calculated", "entropy_of_adsorption_J_per_mol_K_at_250_C_and_1_bar": -165, "desorption": {"log10_rate_constant_per_second": {"r²SCAN+rVV10": [12.4, "at once", "at once", "at once"], "rev-vdW-DF2": ["at once", "at once", "at once", "at once"], "optB88-vdW": ["at once", "at once", "at once", "at once"]}}, "log10_share_of_sites_taken_if_it_did_not_react": {"r²SCAN+rVV10": [-7.6, -8.6, -9.2, -9.7], "rev-vdW-DF2": [-9.1, -9.8, -10.2, -10.6], "optB88-vdW": [-8.5, -9.3, -9.8, -10.2], "spread": [1.5, 1.2, 1.0, 0.9]}}, "reactions": [{"equation": "C₄H₁₁OSi* + H₂O → SiMe₃(OMe) + OH*", "vibrations": "calculated", "over_its_transition_state_from_the_bound_molecule": {"log10_prefactor_per_second_at_250_C": 14.7, "arrhenius_activation_energy_eV_at_250_C": {"r²SCAN+rVV10": 0.82, "rev-vdW-DF2": 0.75, "optB88-vdW": 0.71}, "log10_rate_constant_per_second": {"r²SCAN+rVV10": [5.0, 6.8, 8.1, 9.0], "rev-vdW-DF2": [5.7, 7.4, 8.6, 9.5], "optB88-vdW": [6.2, 7.8, 8.9, 9.8], "spread": [1.2, 1.0, 0.8, 0.8]}}, "log10_reverse_rate_constant_per_second": {"r²SCAN+rVV10": [4.3, 5.9, 7.0, 7.7], "rev-vdW-DF2": [5.2, 6.6, 7.6, 8.3], "optB88-vdW": [4.4, 5.9, 7.0, 7.8], "spread": [0.9, 0.7, 0.6, 0.6]}, "desorption_of_its_by_product": {"log10_prefactor_per_second_at_250_C": 18.4, "arrhenius_activation_energy_eV_at_250_C": {"r²SCAN+rVV10": 0.85, "rev-vdW-DF2": 0.59, "optB88-vdW": 0.8}, "log10_rate_constant_per_second": {"r²SCAN+rVV10": [8.3, 10.2, 11.5, 12.4], "rev-vdW-DF2": [11.3, 12.7, "at once", "at once"], "optB88-vdW": [8.9, 10.7, 11.9, 12.8], "spread": [3.0, 2.5, null, null]}}, "log10_chance_that_a_colliding_molecule_reacts_before_it_leaves": {"r²SCAN+rVV10": [-7.4, -6.5, -5.8, -5.3], "rev-vdW-DF2": [-8.2, -7.1, -6.3, -5.8], "optB88-vdW": [-7.1, -6.2, -5.6, -5.1], "spread": [1.1, 0.9, 0.7, 0.7]}, "log10_rate_per_site_per_second": {"r²SCAN+rVV10": [-2.6, -1.7, -1.1, -0.6], "rev-vdW-DF2": [-3.4, -2.4, -1.6, -1.1], "optB88-vdW": [-2.3, -1.5, -0.9, -0.5], "spread": [1.1, 0.9, 0.7, 0.6]}}]}, "notes_on_the_results": {"doubts": ["The layer is crowded, in that its weakest molecule gains 0.4 eV less than a lone one in r²SCAN+rVV10. Any one molecule's loss can relieve that, so a fast loss may only thin the layer.", "Of the layer's molecules, 2 broke further as it was packed. Only the others were tried, and the best held of those where the better-held half has none.", "The face has rearranged under the bound molecule, in that 1 of its Ru–O, 1 of its Ru–C and 1 of its Ru–H bonds parted. The binding includes that, and no barrier to it was searched for."]}, "run_times": ["r²SCAN+rVV10 relaxation, with the learned potential PET-MAD choosing the steps, 6 runs (153 to 171 atoms): 230 to 907 s each on 16 vCPUs (AMD EPYC, Intel Xeon).", "r²SCAN+rVV10 single point, with a search for lower electronic states, 9 runs (153 to 171 atoms): 1,677 to 5,580 s each on 16 vCPUs (AMD EPYC, Intel Xeon).", "r²SCAN+rVV10 relaxation of a molecule in the DFT code, with the learned potential PET-MAD choosing the steps, 2 runs (3 to 18 atoms): 14 to 70 s each on 8 vCPUs (AMD EPYC, Intel Xeon).", "r²SCAN+rVV10 single point of a molecule in the DFT code, with a search for lower electronic states, 2 runs (3 to 18 atoms): 15 to 171 s each on 8 vCPUs (AMD EPYC, Intel Xeon).", "search for the step's paths with the learned potential PET-MAD and D3(BJ) (171 atoms): 4,776 s on 32 vCPUs (Intel Xeon).", "r²SCAN+rVV10 search for saddles and their ends in the DFT code, with the learned potential PET-MAD choosing the steps (171 atoms): 4,461 s on 16 vCPUs (AMD EPYC).", "anneals by molecular dynamics, and relaxations with a learned potential, and not DFT (153 atoms): 55 s on one shared H100.", "rev-vdW-DF2 single point, with a search for lower electronic states, 2 runs (153 to 168 atoms): 840 to 2,570 s each on 16 vCPUs (AMD EPYC, Intel Xeon).", "optB88-vdW single point, with a search for lower electronic states, 2 runs (153 to 168 atoms): 2,240 to 3,202 s each on 16 vCPUs (Intel Xeon).", "RPBE single point, with a search for lower electronic states, 2 runs (153 to 168 atoms): 777 to 1,083 s each on 16 vCPUs (AMD EPYC, Intel Xeon).", "rev-vdW-DF2 single point of a molecule in the DFT code, with a search for lower electronic states, 2 runs (3 to 18 atoms): 9 to 23 s each on 8 vCPUs (AMD EPYC).", "optB88-vdW single point of a molecule in the DFT code, with a search for lower electronic states, 2 runs (3 to 18 atoms): 16 to 22 s each on 8 vCPUs (AMD EPYC).", "RPBE single point of a molecule in the DFT code, with a search for lower electronic states, 2 runs (3 to 18 atoms): 6 to 14 s each on 8 vCPUs (AMD EPYC).", "rev-vdW-DF2 single points on 4 structures in the DFT code, with a search for lower electronic states (171 atoms): 3,728 s on 16 vCPUs (AMD EPYC).", "optB88-vdW single points on 4 structures in the DFT code, with a search for lower electronic states (171 atoms): 3,411 s on 16 vCPUs (AMD EPYC).", "RPBE single points on 4 structures in the DFT code, with a search for lower electronic states (171 atoms): 9,042 s on 16 vCPUs (Intel Xeon).", "r²SCAN+rVV10 force constants by finite differences in the DFT code, 11 runs (153 to 171 atoms): 1,216 to 10,946 s each on 16 vCPUs (AMD EPYC, Intel Xeon).", "r²SCAN+rVV10 force constants by finite differences in the DFT code, 2 runs (3 to 18 atoms): 57 to 1,223 s each on 8 vCPUs (AMD EPYC, Intel Xeon)."]}